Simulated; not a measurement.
{"formula": "Pd6BiSb", "space_group": "P4/mmm", "property": "Mössbauer parameters", "of": {"nucleus": "121Sb"}, "method": {"name": "r²SCAN", "program": "dft", "known_error": "In our tests its isomer shifts missed 16 measured ones by 0.5 mm/s on average, and its quadrupole couplings missed 83 measured ones of various elements, three of them Sb's, by 10% in the median."}, "notes": ["The parameters are for atoms at rest. Velocities are for the γ ray of 37.13 keV. The coupling is eQVzz, for the ground level's tabulated quadrupole moment Q of −543 mb (Stone, IAEA, INDC(NDS)-0833, 2021).", "The isomer shift is against InSb, from the density at the nucleus by a straight line that is fitted to the measured shifts of 16 sites. In our tests that line put InSb itself at +0.47 mm/s, and not at zero. How well it ranks similar crystals hasn't been tested.", "Spin–orbit coupling is left out, which can move the gradients at and beside Bi and Sb. In our tests it moved some heavy elements' by next to nothing, and Bi's in Bi₂Se₃ by over half."], "caution": "Some of these results are doubtful; see the notes after them.", "values": {"sites": {"Sb": {"isomer_shift_mm_per_s": 0.69, "quadrupole_coupling_mm_per_s": 0.65, "Vzz_1e21_V_per_m2": -1.47, "asymmetry": 0, "Vzz_axis": "along c"}}}, "structure": {"cell": {"a": 5.764, "c": 4.042}, "sites": [["Pd", "2e", 0, 0.5, 0.5], ["Pd", "4j", 0.2561, 0.2561, 0], ["Bi", "1b", 0, 0, 0.5], ["Sb", "1d", 0.5, 0.5, 0.5]], "relaxed_in": "r²SCAN", "starting_structure": "a calculated one from the Alexandria database"}, "ground_state": {"method": "r²SCAN", "program": "dft", "energy_above_hull_meV_per_atom": 55, "magnetic_order": "none"}, "notes_on_the_results": {"notes": ["At Sb, a coarser mesh of k-points changes the quadrupole coupling by 0.03 mm/s.", "By Löwdin's projections, Sb's valence shell holds 1.62 s and 3.16 p electrons, of which the p orbital along the axis of Vzz holds 1.06 electrons, and the two across it 1.05 each on average. These counts move charge from anions to cations, so they compare only between sites with like neighbours, and to about 0.03 electron. In our tests an imbalance of under 0.2 electron followed the gradient poorly. In a few test crystals an s electron was worth about −19 mm/s of shift, and a p electron +1."]}, "run_times": {"this_property": ["r²SCAN single point with electric field gradients (8 atoms, 2,744 k-points): 23 s on 16 vCPUs (Intel Xeon).", "r²SCAN single point with electric field gradients (8 atoms, 1,408 k-points): 51 s on 4 vCPUs (Intel Xeon).", "r²SCAN single point (8 atoms, 648 k-points): 46 s on 4 vCPUs (Intel Xeon).", "Together these used 13 vCPU-minutes."]}}